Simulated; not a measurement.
{"fragment": "Rh", "formula": "Rh", "covered_by": "Si*, 25 in the cell, or 23.4 a nm²", "face": "Rh(211)", "about": "Part of a network of reactions for the thermal atomic layer deposition of Rh on itself. The slab was cut from the crystal at rev-vdW-DF2's lattice (a = 3.811 Å), and is 8.4 Å thick, with its lowest 50% of atoms held. It has (111) terraces three atoms wide, between (100) steps. In rev-vdW-DF2's tests of this slab with Cl, CO and an adatom, a finer k-mesh than the energies' moved an energy of adsorption by up to 0.02 eV (1.3%), a wider cell (where the site was the same) by 0.006 eV (0.4%), and more held layers by 0.03 eV (1.7%), where the percentages are of those energies' mean size. The clean slab has no moment in rev-vdW-DF2, but r²SCAN+rVV10 has a magnetic state that is 2 meV an atom lower, which isn't used.", "method": "Plane-wave PAW DFT in our DFT code. rev-vdW-DF2 made the structures and vibrations, from starts that learned potentials proposed, and r²SCAN+rVV10, optB88-vdW and RPBE are single points on those structures. optB88-vdW is close kin to rev-vdW-DF2, so their agreement shows little. RPBE has no dispersion, so it binds large fragments too weakly, to the slab and to each other. A star marks what is adsorbed. Energies are electronic, with no zero-point energy unless they say so. PET-MAD ran with D3 dispersion. The slab is Rh72, with its lowest 36 atoms held, in a cell of 1.07 nm² by 25 Å, with a dipole correction. Its k-mesh is 2×2 shifted for structures and 3×3 for energies, which are extrapolated from a Gaussian smearing of 0.2 eV. Each energy had a search for lower electronic states. rev-vdW-DF2's also tested for a magnet, and the other methods have spin only where it found one. In a bond or a structure the slab's atoms are marked (s) and the layer's (l), and z is from the slab's highest atom under the layer alone. Atoms count as bonded within 1.22 times the sum of their covalent radii plus 0.1 Å, and hollows of different stacking aren't told apart. Wavenumbers are with the slab held still, so by the reduced mass the stretch of a bond to one of its atoms is too low, by up to about half where that atom is much the lighter. The layer is held still too, so the stretch of a heavy atom's bond to one of its light atoms can be several times too low. The layer serves as the surface. Its atoms stay near their places in the lowest arrangement found in which all touch the slab, and none of the slab's moves by over about 1.8 Å. Each energy is taken against that layer alone. Whatever the equation names is added to the whole layer. Whether such a layer would form, or last at a process's temperature, isn't tested here.", "the_layer_alone_in_rev-vdW-DF2": {"copies_by_their_bonds": {"Si to 1 Rh": 9, "Si to 3 Rh": 5, "Si to 2 Rh": 5, "Si to 5 Rh": 4, "Si to 6 Rh": 2}, "contacts_of_bonding_length_between_copies": {"Si–Si": 55}, "copies_under_a_slab_atom": 2, "it_rebuilds_the_face": "It moves atoms of the slab by up to about 1.8 Å."}, "known_errors": ["Against 9 binding energies of H, O and small molecules on Ru, Rh and Ir, derived from measurements, the mean absolute error was 0.33 eV (29% of the mean size) in rev-vdW-DF2, 0.49 (43%) in r²SCAN+rVV10, 0.33 (29%) in optB88-vdW and 0.29 (25%) in RPBE. In rev-vdW-DF2, all of them were too strong. RPBE's error is mostly that of NH₃ and two alkanes, which it binds too weakly or not at all. In rev-vdW-DF2, 7 differences between them of over 0.2 eV (0.61 on average) were 25% off, and 100% had the right sign. So rev-vdW-DF2 missed our pass mark (0.2 eV and 25%, with differences under 50% off and 85% right in sign). Trends between faces are barely tested. No measured case had a halogen, a precursor or a large ligand, or was on Mo or a compound.", "That check is of clean faces. Among spectators only two values were checked, water's binding among O on Ru and CO's barrier to burning among O on Rh (with 0.44 of a layer, against the measured 0.5), and the mean absolute error was 0.18 eV (20% of the mean size) in rev-vdW-DF2, 0.33 (37%) in r²SCAN+rVV10, 0.18 (21%) in optB88-vdW and 0.27 (30%) in RPBE. These are too few for a pass.", "A lower arrangement may exist. A fragment that is no step's reactant has seldom had such a start.", "Of 161 random states and tops on covered faces, a search twice as long from another seed found one lower by over 0.1 eV for 29 (18%), by 1.12 eV at most, and only a higher one for 25. It found one for 1 of the 2 that had none.", "In 14 random cases with no spin in the narrower cells, VASP's r²SCAN+rVV10 gave the saddles' heights over their two ends within 0.008 eV of this program's on average (1.0% of their mean size), and 0.04 eV at worst."], "search": "The learned potential PET-MAD relaxed 32 starts. Another learned potential relaxed the lowest again, with more starts. DFT relaxed 2 of the proposed structures.", "reaction": "Rh(solid) → Rh*", "its_energy_eV": {"covered": {"r²SCAN+rVV10": -1.54, "optB88-vdW": -1.33, "RPBE": -1.66, "signs": "agree"}, "clean": {"rev-vdW-DF2": 0.4, "r²SCAN+rVV10": 0.39, "optB88-vdW": 0.38, "RPBE": 0.34}}, "rise_from_the_clean_face_eV": {"r²SCAN+rVV10": -1.94, "optB88-vdW": -1.71, "RPBE": -1.99, "signs": "agree"}, "in_rev-vdW-DF2": {"bonded": "Rh to 6 Si", "bonded_on_the_clean_face": "Rh to 5 Rh", "bonds_to_the_slab_Å": {"Rh1–Si(l)": [2.34, 2.37, 2.41, 2.42, 2.54, 2.63]}, "bader_charge_e": -0.95, "work_function_eV": {"the_layer_alone": 4.92, "with_it": 4.87}, "wavenumbers_cm-1": "152 166 183", "structure_Å": "Rh1 0.00 0.00 1.69; Si(l) 1.52 -1.37 0.49; Si(l) -1.55 -1.78 1.20; Si(l) 0.47 1.07 -0.34; Si(l) 2.40 -0.16 2.52; Si(l) 1.67 2.03 1.72; Si(l) -2.22 0.86 1.26"}, "doubts": ["Some of these results are doubtful; see the notes after them."], "notes_on_the_results": {"doubts": ["Rh* moves distant atoms of the slab or the layer by up to 1.48 Å, so its energy may include a change of the face itself.", "In rev-vdW-DF2 1 of 2 starts of Rh* didn't stay as they were. The lowest of those moved an atom of the surface by 2.1 Å, 0.08 eV below the given state, which may be short-lived."]}, "run_times": ["a search for a fragment's layers with the learned potential PET-MAD (97 atoms): 4,339 s on 16 vCPUs (AMD EPYC).", "anneals by molecular dynamics, and relaxations with a learned potential, and not DFT (97 atoms): 115 s on one shared H100.", "relaxations with a learned potential, and not DFT, 2 runs (97 to 98 atoms): 2 to 18 s each on one shared H100.", "rev-vdW-DF2 relaxation of a slab in our DFT code, 7 runs (97 to 98 atoms): 125 to 342 s each on 16 vCPUs (AMD EPYC).", "rev-vdW-DF2 single point on a slab in our DFT code, with a search for lower electronic states, 5 runs (97 to 98 atoms): 52 to 642 s each on 16 vCPUs (AMD EPYC, Intel Xeon).", "a search for a fragment's poses with the learned potential PET-MAD (98 atoms): 272 s on 16 vCPUs (AMD EPYC).", "r²SCAN+rVV10 single point on a slab in our DFT code, with a search for lower electronic states, 3 runs (97 to 98 atoms): 195 to 678 s each on 16 vCPUs (AMD EPYC, Intel Xeon).", "optB88-vdW single point on a slab in our DFT code, with a search for lower electronic states, 3 runs (97 to 98 atoms): 64 to 132 s each on 16 vCPUs (AMD EPYC, Intel Xeon).", "RPBE single point on a slab in our DFT code, with a search for lower electronic states, 3 runs (97 to 98 atoms): 41 to 72 s each on 16 vCPUs (AMD EPYC).", "rev-vdW-DF2 force constants of an adsorbate by finite differences in our DFT code (98 atoms): 168 s on 16 vCPUs (AMD EPYC)."]}